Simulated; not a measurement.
{"material": "amorphous Co₅₅Fe₂₅B₁₀Ti₁₀", "nominal_atomic_percent": {"B": 10.0, "Co": 55.0, "Fe": 25.0, "Ti": 10.0}, "how_its_cells_were_made": "The learned potential PET-OMat-S 1.0 cooled 4 melts of about 100 atoms (starting temperature 2800 to 3000 K) at 76 to 82 K/ps, with its pressure corrected to DFT's, to 45% of their starting temperature, and then to 300 K in a few ps. VASP, in r²SCAN at one k-point, with collinear spin from a ferromagnetic start, then relaxed each glass's atoms and volume at 0 K. So fast a quench leaves more disorder than a real glass has, and the composition may really crystallise or unmix.", "cell": "Number 2 of 4. One cell's values scatter about the glass's.", "atoms_in_the_cell": {"B": 10, "Co": 56, "Fe": 25, "Ti": 10}, "structure": {"method": "A learned potential's quench, relaxed in r²SCAN by VASP.", "cubic_cell_side_angstrom": 10.394, "positions_angstrom": {"B": [[9.83, 10.38, 9.56], [6.7, 1.86, 5.65], [7.24, 6.77, 2.63], [2.69, 0.91, 6.01], [7.02, 8.38, 7.41], [2.85, 6.49, 9.85], [6.52, 3.08, 1.61], [5.49, 1.47, 4.42], [2.81, 9.72, 2.0], [9.34, 7.13, 5.78]], "Co": [[7.54, 6.6, 6.55], [5.36, 6.63, 7.38], [0.11, 9.37, 7.85], [4.42, 8.53, 1.58], [0.13, 4.0, 0.89], [8.52, 2.67, 1.39], [4.36, 7.82, 9.68], [9.09, 10.22, 1.16], [4.92, 2.55, 2.79], [7.77, 1.19, 10.01], [0.99, 6.19, 0.73], [5.53, 3.5, 4.92], [7.43, 5.16, 8.47], [1.17, 10.29, 0.57], [2.54, 4.52, 0.07], [3.48, 2.18, 4.58], [9.36, 5.78, 9.89], [2.44, 2.76, 6.81], [1.46, 5.03, 6.74], [3.91, 4.83, 3.58], [5.67, 0.87, 8.83], [0.42, 1.85, 2.01], [9.63, 5.34, 7.33], [2.25, 8.81, 8.77], [6.72, 8.8, 2.49], [6.51, 4.83, 3.03], [9.17, 1.03, 7.84], [2.28, 8.17, 0.62], [5.11, 1.65, 0.67], [3.75, 4.59, 5.99], [2.45, 6.42, 5.07], [7.11, 2.38, 7.66], [4.8, 2.02, 6.67], [3.44, 6.17, 1.54], [4.03, 8.1, 5.33], [10.36, 5.64, 4.95], [10.2, 1.81, 10.18], [1.04, 3.74, 8.78], [4.64, 10.32, 5.57], [4.76, 4.17, 1.22], [9.27, 5.87, 2.23], [5.04, 7.03, 3.31], [5.9, 6.76, 1.12], [2.25, 3.69, 2.35], [6.79, 7.37, 9.21], [3.19, 4.92, 8.26], [10.38, 8.42, 9.95], [6.44, 3.2, 9.84], [7.06, 0.15, 4.42], [1.79, 4.03, 4.67], [2.63, 10.15, 4.25], [0.26, 8.05, 1.91], [2.08, 2.25, 0.26], [0.72, 7.39, 6.71], [6.82, 0.08, 6.86], [0.7, 8.16, 4.54]], "Fe": [[0.27, 0.03, 5.59], [8.72, 9.12, 6.24], [3.55, 0.42, 7.9], [7.48, 4.96, 0.73], [9.01, 7.42, 8.18], [1.11, 1.84, 4.32], [1.3, 5.9, 3.0], [8.76, 1.55, 5.59], [1.03, 6.37, 8.79], [5.65, 5.8, 5.2], [9.11, 0.86, 3.33], [5.57, 4.18, 7.42], [8.14, 6.04, 4.36], [3.07, 7.06, 7.38], [2.29, 9.25, 6.43], [2.8, 1.35, 2.29], [6.91, 0.85, 2.03], [5.02, 9.01, 7.76], [0.78, 10.03, 2.93], [7.33, 2.59, 3.65], [7.99, 9.55, 8.86], [3.52, 0.01, 10.38], [4.78, 10.32, 3.04], [0.05, 3.13, 6.42], [2.73, 7.99, 3.21]], "Ti": [[1.24, 1.12, 8.24], [3.88, 2.74, 9.1], [5.06, 5.48, 9.66], [9.76, 3.65, 3.51], [8.34, 7.7, 0.75], [6.09, 9.53, 0.2], [7.88, 4.03, 5.9], [8.97, 3.4, 8.97], [8.9, 8.43, 3.57], [6.36, 8.36, 5.1]]}}, "density": {"method": "The volume that VASP's r²SCAN gave after the learned potential's quench.", "known_error": "Against 31 measured amorphous metals it was 3% high on average, and its root-mean-square error in a change was 9%.", "g_per_cm3": 7.81}}